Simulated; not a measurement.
{"formula": "Cs3TaS4", "space_group": "Pnma", "property": "band gap", "method": {"name": "HSE06, without phonons or spin–orbit coupling, but for the values that name the coupling", "program": "dft", "known_error": "In our tests on 150 semiconductors to which it gave 1 to 4 eV, HSE06 missed the measured gap by 0.3 eV on average, and was up to about 1 eV too narrow in ionic ones."}, "notes": ["The change that spin–orbit coupling makes to the gap is from HSE06 made self-consistent with it.", "Coordinates of k are in the reciprocal axes of the conventional cell."], "values": {"band_gap_eV": 3.93, "gap_type": "direct", "valence_top_at": "Γ", "conduction_bottom_at": "Γ", "least_direct_gap_eV": 3.93, "band_gap_with_spin_orbit_eV": 3.91, "least_direct_gap_with_spin_orbit_eV": 3.91}, "structure": {"cell": {"a": 9.91, "b": 11.494, "c": 9.93}, "sites": [["Cs", "4c", 0.1492, 0.25, 0.0872], ["Cs", "8d", 0.0461, 0.5393, 0.2915], ["Ta", "4c", 0.2222, 0.25, 0.5179], ["S", "4c", 0.0095, 0.25, 0.43], ["S", "4c", 0.2076, 0.25, 0.7461], ["S", "8d", 0.1678, 0.5861, 0.9522]], "relaxed_in": "r²SCAN+rVV10", "starting_structure": "a measured one from the Crystallography Open Database"}, "ground_state": {"method": "r²SCAN+rVV10", "program": "dft", "energy_above_hull_meV_per_atom": 0, "band_gap_eV": 3.28, "band_gap_with_spin_orbit_eV": 3.25, "magnetic_order": "none"}, "notes_on_the_results": {"notes": ["The valence bands are as high at a point near k = (0, 0, 0.33), to within 0.01 eV."]}, "run_times": {"this_property": ["HSE06 single point with band energies, 2 runs (32 atoms, 4 k-points): 30 s (bands at 1 k-point) and 41 s (bands at 5 k-points) on 32 vCPUs (AMD EPYC).", "HSE06+SOC single point with band energies (32 atoms, 4 k-points, bands at 1 k-point): 2.1 min on 32 vCPUs (AMD EPYC).", "Together these used 1.7 vCPU-hours."]}}